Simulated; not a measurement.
{"formula": "LiCuGa2Te4", "space_group": "I-4", "property": "effective masses", "method": {"name": "r²SCAN+rVV10 without spin–orbit coupling or phonons, as the bare bands' conductivity masses, averaged over each edge's carriers at 300 K", "program": "The DFT code and BoltzTraP2 26.3.1", "known_error": "In our tests against HSE06 with spin–orbit coupling, r²SCAN's mean masses were 8% off for the electrons of 12 semiconductors and 13% off for the holes of nine, which were mostly too light."}, "notes": ["A carrier's mass is the harmonic mean over directions.", "The distance to the next band is the least at one k-point, among the states within 0.1 eV of the edge.", "Spin–orbit coupling on its heavy atoms can change the masses markedly.", "Coordinates of k are in the reciprocal axes of the conventional cell.", "The remaining notes are on the crystal's structure and ground state.", "r²SCAN+rVV10 puts Cu's and Ag's filled d levels too high, so such a compound's gap is typically 0.6 to 1.1 eV too narrow, and can close.", "With spin–orbit coupling a gap in r²SCAN+rVV10 is usually too narrow, so it needn't be nearer the real one than the gap without."], "values": {"electron_mass_mₑ": 0.26, "electron_masses_by_direction_mₑ": {"in the ab plane": 0.24, "along c": 0.3}, "electron_density_of_states_mass_mₑ": 0.44, "effective_density_of_conduction_states_at_300_K_per_cm3": 7.4e+18, "conduction_bottom_at": "zone-boundary point k = (0.5, 0.5, 0)", "distance_to_the_next_conduction_band_eV": 0.35, "hole_mass_mₑ": 0.57, "hole_masses_by_direction_mₑ": {"in the ab plane": 0.58, "along c": 0.54}, "hole_density_of_states_mass_mₑ": 0.7, "effective_density_of_valence_states_at_300_K_per_cm3": 1.5e+19, "valence_top_at": "Γ", "distance_to_the_next_valence_band_eV": 0.02}, "structure": {"cell": {"a": 6.113, "c": 11.971}, "sites": [["Li", "2a", 0, 0, 0], ["Cu", "2c", 0, 0.5, 0.25], ["Ga", "2b", 0, 0, 0.5], ["Ga", "2d", 0, 0.5, 0.75], ["Te", "8g", 0.2421, 0.2506, 0.3718]], "relaxed_in": "r²SCAN+rVV10", "starting_structure": "a calculated one, made by putting other elements into a structure from the Materials Project or the Crystallography Open Database and relaxing it with the learned potential PET-OMat"}, "ground_state": {"method": "r²SCAN+rVV10", "program": "dft", "energy_above_hull_meV_per_atom": 10, "magnetic_order": "none"}, "run_times": {"this_property": ["r²SCAN+rVV10 single point with band energies (8 atoms, 4×4×4 k-mesh, bands at 39 k-points): 23 s on 4 vCPUs (Intel Xeon).", "r²SCAN+rVV10 single point with band energies, 5 runs (8 atoms, 4×4×4 k-mesh): from 7 s (bands at 230 k-points) to 16 s (bands at 320 k-points) on 16 vCPUs, summing to 51 s.", "BoltzTraP2, band interpolation and Boltzmann transport (8 atoms, 5 bands, 757 irreducible k-points): 19 s on 4 vCPUs (AMD EPYC).", "Together these used 16 vCPU-minutes."]}}